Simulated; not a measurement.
{"formula": "Mg2Ga2Al3", "space_group": "Cmmm", "property": "plasma frequency and Fermi velocity", "method": {"name": "r²SCAN", "program": "The DFT code and BoltzTraP2 26.3.1", "known_error": "In our tests on 28 metals, its plasma frequencies missed the measured ones by 13% in the median and were mostly too high, most of all in the magnets Fe and FeSn, at 1.7 and 2.6 times the measured."}, "notes": ["BoltzTraP2 interpolated the bands from 5376 irreducible k-points. The sums over the Fermi surface are at 300 K, without spin–orbit coupling. The plasma frequency is Drude's, unscreened. All electrons are taken to have one mean free path λ, which isn't calculated. Correlations that make electrons heavier are left out."], "values": {"plasma_frequency_eV": 8.61, "rms_fermi_velocity_1e5_m_per_s": 12.2, "resistivity_times_mean_free_path_1e-16_ohm_m2": 8.51, "lowest_plasma_frequency_eV": 8.21, "highest_plasma_frequency_eV": 9.16, "resistivity_times_mean_free_path_along_best_axis_1e-16_ohm_m2": 7.68, "resistivity_times_mean_free_path_along_worst_axis_1e-16_ohm_m2": 9.33}, "structure": {"cell": {"a": 4.117, "b": 19.847, "c": 3.014}, "sites": [["Mg", "4i", 0, 0.1487, 0], ["Ga", "4j", 0, 0.2905, 0.5], ["Al", "2a", 0, 0, 0], ["Al", "4j", 0, 0.4315, 0.5]], "relaxed_in": "r²SCAN", "starting_structure": "a calculated one from the Alexandria database"}, "ground_state": {"method": "r²SCAN", "program": "dft", "energy_above_hull_meV_per_atom": 73, "magnetic_order": "none"}, "notes_on_the_results": {"notes": ["The plasma frequency is 9.16 eV along c, 8.43 along a and 8.21 along b, with a root mean square of 8.61. On their own k-mesh, these sums have 0.34 states per eV and atom at the Fermi level.", "The resistivity times λ is 7.68 × 10⁻¹⁶ Ω m² along c, 8.70 along a and 9.33 along b, with a harmonic mean of 8.51."]}, "run_times": {"this_property": ["r²SCAN single point with band energies (7 atoms, 352 k-points, bands at 119 k-points): 12 s on 4 vCPUs (Intel Xeon).", "r²SCAN single point with band energies, 9 runs (7 atoms, 352 k-points): from 5 s (bands at 320 k-points) to 48 s (bands at 2,688 k-points) on 16 vCPUs, summing to 2.2 min.", "BoltzTraP2, band interpolation and Boltzmann transport, 4 runs (7 atoms, 6 bands): from 14 s (741 irreducible k-points) to 31 s (1,921 irreducible k-points) on 4 vCPUs (AMD EPYC), summing to 78 s.", "BoltzTraP2, band interpolation and Boltzmann transport (7 atoms, 6 bands, 5,376 irreducible k-points): 92 s on 32 vCPUs (Intel Xeon).", "Together these used 91 vCPU-minutes."]}}